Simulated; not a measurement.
{"formula": "TiVMnFe", "space_group": "P4mm", "property": "plasma frequency and Fermi velocity", "method": {"name": "r²SCAN", "program": "The DFT code and BoltzTraP2 26.3.1", "known_error": "In our tests on 28 metals, its plasma frequencies missed the measured ones by 13% in the median and were mostly too high, most of all in the magnets Fe and FeSn, at 1.7 and 2.6 times the measured."}, "notes": ["BoltzTraP2 interpolated the bands from 354 irreducible k-points. The sums over the Fermi surface are at 300 K, without spin–orbit coupling. The plasma frequency is Drude's, unscreened. All electrons are taken to have one mean free path λ, which isn't calculated. Correlations that make electrons heavier are left out.", "These are the figures of the magnetic order that is given, and can change much with that order.", "The remaining notes are on the crystal's structure and ground state.", "r²SCAN puts the magnetic metals Cr, Fe and Co too low in energy beside many of their compounds, so one that has been made can seem unstable, most of all where that element is among its competing phases.", "r²SCAN can give a metal moments that are too large, or that the real one lacks, and can choose the wrong order."], "values": {"plasma_frequency_eV": 4.82, "rms_fermi_velocity_1e5_m_per_s": 4.54, "resistivity_times_mean_free_path_1e-16_ohm_m2": 10.8, "lowest_plasma_frequency_eV": 4.62, "highest_plasma_frequency_eV": 5.2, "resistivity_times_mean_free_path_along_best_axis_1e-16_ohm_m2": 10.2, "resistivity_times_mean_free_path_along_worst_axis_1e-16_ohm_m2": 11.1, "spin_polarisation_of_current_percent": 24}, "structure": {"cell": {"a": 2.967, "c": 6.056}, "sites": [["Ti", "1a", 0, 0, 0], ["V", "1a", 0, 0, 0.5046], ["Mn", "1b", 0.5, 0.5, 0.2622], ["Fe", "1b", 0.5, 0.5, 0.7414]], "relaxed_in": "r²SCAN", "starting_structure": "a calculated one from the Alexandria database"}, "ground_state": {"method": "r²SCAN", "program": "dft", "energy_above_hull_meV_per_atom": 61, "magnetic_order": "ferrimagnetic"}, "notes_on_the_results": {"notes": ["The plasma frequency is 4.62 eV in the ab plane and 5.20 along c, with a root mean square of 4.82.", "The resistivity times λ is 11.1 × 10⁻¹⁶ Ω m² in the ab plane and 10.2 along c, with a harmonic mean of 10.8.", "The mean plasma frequency is 3.79 eV for the majority spin and 2.98 eV for the minority spin, which add in squares. In these sums the two spins have 0.27 and 0.30 states per eV and atom, with root-mean-square velocities of 5.20 and 3.86 × 10⁵ m/s. With one relaxation time, the current's spin polarisation is 24%, in favour of the majority spin."]}, "run_times": {"this_property": ["r²SCAN single point with band energies (4 atoms, 3,872 k-points, bands at 135 k-points, spin-polarised): 52 s on 4 vCPUs (AMD EPYC).", "r²SCAN single point with band energies, 2 runs (4 atoms, 3,872 k-points, spin-polarised): 23 s (bands at 320 k-points) and 24 s (bands at 354 k-points) on 16 vCPUs (AMD EPYC).", "BoltzTraP2, band interpolation and Boltzmann transport, 2 runs (4 atoms, 12 bands): 14 s (354 irreducible k-points) and 19 s (135 irreducible k-points) on 4 vCPUs (AMD EPYC).", "Together these used 18 vCPU-minutes."]}}